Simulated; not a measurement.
{"material": "amorphous AlLuO₃ on InAs", "family": "amorphous insulators on silicon, germanium and other cubic channels", "design": {"channel": "InAs", "host": "Al", "guest": "Lu", "share": 0.5, "nitrogen": 0}, "what": "one periodic stack of amorphous AlLuO₃ and InAs(001), with two interfaces", "formula": "Al33In48Lu33As40O111", "method": "A stack is periodic, with two abrupt interfaces on InAs(001), and has no native oxide, interlayer, hydrogen or fixed charge. Both of the channel's faces end in In. The insulator has just enough extra anions to take the electrons of the faces' cut bonds. The insulator was melted and quenched between the faces by the learned potential PET-MAD, with every mass set to 25 u, under restraints that keep the channel whole, its back bonds free of anions, the anions apart and the film unpolarised. Then r²SCAN relaxed it for up to about eight steps at one k-point, with the channel's inner planes held, and lined up the two sides by the potentials at their atoms. The insulator's edges are medians over 6 cells of the glass alone, which PET-MAD quenched and r²SCAN relaxed. They are from PBE0 with 1/ε∞ of exact exchange, in one snapshot of PET-MAD's zero-point and 300 K vibrations. The channel's edges are HSE06's at r²SCAN's lattice, with the valence edge raised as spin–orbit coupling raises r²SCAN's. The code is our DFT code, but for the channel's lattice and spin–orbit shift and the glass's ε∞, which are VASP's.", "check_against_measurements": {"summary": "This method failed its check, against internal photoemission from one group on 12 channels and photoemission from seven groups on silicon. Between channels, a change in the insulator's conduction edge over the channel's valence edge was 0.68 eV off (root mean square), where 0.5 was allowed and predicting no change gives 0.70. A change of insulator was 0.69 eV off for electrons, against 0.64, and 0.87 for holes, against 0.92. Without silica, both were about twice as far off as predicting no change. Against internal photoemission, the conduction edges of insulators other than silica lay 0.5 eV too low on silicon, on average, and 0.5 eV too high on germanium. Barriers for holes were 0.7 eV too high on average, and Al₂O₃'s and HfO₂'s on silicon 0.9 to 2.3 eV too high. Nine of the alloy channels weren't compared, SiGe among them. The channel's gap, which the barrier for electrons subtracts, is unchecked, as are the density, the permittivity and the bonds.", "properties": {}}, "caveats": ["The potential feels no long-range field, and it sets where the ions near the interface end up, and so the interface's dipole. Melting eight pairs again in r²SCAN moved their mean barriers by up to 0.7 eV, and the standard errors leave that out.", "A stack has a gap if r²SCAN gives it over 0.3 eV at its one k-point. The others are averaged in, and the mean is unsound if they are the majority.", "By our own rule, a cell is partly crystallised if its cations' strongest Bragg peak is over half a perfect crystal's. Glassy ones have 0.15 to 0.4 of it, and some lie between.", "The hybrid's gaps of these glasses can miss those of real films by about 2 eV either way. Silica's is 9.9 eV against a measured 8.9 (Afanas'ev and Stesmans, 2000)."], "against_photoemission": "This very pair wasn't compared. In the check's Al₂O₃ on InAs, the insulator's conduction edge over the channel's valence edge is 0.26 eV above one group's measured value, and the barrier for holes is 0.80 eV above what follows from that group's gap of the insulator. This design may miss by another amount.", "this_stack": {"electron_barrier_ev": 3.265, "hole_barrier_ev": 2.896, "r2scan_gap_at_one_k_point_ev": 1.252}, "mean_of_all_stacks": {"electron_barrier_ev": 3.358, "hole_barrier_ev": 2.803, "percent_with_a_gap": 100.0}, "partly_crystallised": false, "strongest_bragg_peak_of_the_cations": 0.146, "mean_atom_of_the_channel_faces": {"bonds_to_insulator_anions": 2.375, "bonds_to_insulator_cations": 0.25, "bonds_along_the_face": 0.0, "share_with_under_four_bonds": 0.0}, "largest_force_left_ev_angstrom": 0.049, "quench_ps": 13.8, "structure_from_learned_potential": {"lattice_angstrom": [[12.219, 0.0, 0.0], [0.0, 12.219, 0.0], [0.0, 0.0, 32.431]], "sites_fractional": [["In", 0.0068, 0.018, 0.4661], ["In", 0.2179, 0.2391, 0.4757], ["In", 0.0114, 0.5569, 0.4837], ["In", 0.2442, 0.7567, 0.4604], ["In", 0.4548, 0.9795, 0.4609], ["In", 0.7515, 0.2774, 0.4848], ["In", 0.527, 0.5336, 0.4643], ["In", 0.7384, 0.7528, 0.4548], ["As", 0.1096, 0.385, 0.43], ["As", 0.3641, 0.1416, 0.4243], ["As", 0.1214, 0.8866, 0.4174], ["As", 0.3734, 0.6246, 0.4205], ["As", 0.6319, 0.3775, 0.4245], ["As", 0.8626, 0.1397, 0.4292], ["As", 0.6104, 0.8856, 0.4172], ["As", 0.8872, 0.6288, 0.4217], ["In", 0.0005, 0.2546, 0.379], ["In", 0.2553, 0.008, 0.3744], ["In", 0.0034, 0.7534, 0.3735], ["In", 0.2422, 0.4885, 0.3779], ["In", 0.5045, 0.2556, 0.3773], ["In", 0.7551, 0.0091, 0.3766], ["In", 0.4963, 0.747, 0.373], ["In", 0.7541, 0.4997, 0.3768], ["As", 0.125, 0.125, 0.3297], ["As", 0.375, 0.375, 0.3297], ["As", 0.125, 0.625, 0.3297], ["As", 0.375, 0.875, 0.3297], ["As", 0.625, 0.125, 0.3297], ["As", 0.875, 0.375, 0.3297], ["As", 0.625, 0.625, 0.3297], ["As", 0.875, 0.875, 0.3297], ["In", 0.0, 0.0, 0.2826], ["In", 0.25, 0.25, 0.2826], ["In", 0.0, 0.5, 0.2826], ["In", 0.25, 0.75, 0.2826], ["In", 0.5, 0.0, 0.2826], ["In", 0.75, 0.25, 0.2826], ["In", 0.5, 0.5, 0.2826], ["In", 0.75, 0.75, 0.2826], ["As", 0.125, 0.375, 0.2355], ["As", 0.375, 0.125, 0.2355], ["As", 0.125, 0.875, 0.2355], ["As", 0.375, 0.625, 0.2355], ["As", 0.625, 0.375, 0.2355], ["As", 0.875, 0.125, 0.2355], ["As", 0.625, 0.875, 0.2355], ["As", 0.875, 0.625, 0.2355], ["In", 0.0, 0.25, 0.1884], ["In", 0.25, 0.0, 0.1884], ["In", 0.0, 0.75, 0.1884], ["In", 0.25, 0.5, 0.1884], ["In", 0.5, 0.25, 0.1884], ["In", 0.75, 0.0, 0.1884], ["In", 0.5, 0.75, 0.1884], ["In", 0.75, 0.5, 0.1884], ["As", 0.125, 0.125, 0.1413], ["As", 0.375, 0.375, 0.1413], ["As", 0.125, 0.625, 0.1413], ["As", 0.375, 0.875, 0.1413], ["As", 0.625, 0.125, 0.1413], ["As", 0.875, 0.375, 0.1413], ["As", 0.625, 0.625, 0.1413], ["As", 0.875, 0.875, 0.1413], ["In", 0.0058, 0.9907, 0.0931], ["In", 0.2525, 0.2463, 0.0951], ["In", 0.0078, 0.4924, 0.0901], ["In", 0.2544, 0.7467, 0.0929], ["In", 0.4977, 0.0008, 0.0974], ["In", 0.7653, 0.2394, 0.0951], ["In", 0.4994, 0.5042, 0.0972], ["In", 0.7615, 0.7406, 0.0939], ["As", 0.1465, 0.3672, 0.0425], ["As", 0.3839, 0.1268, 0.047], ["As", 0.1494, 0.8892, 0.0448], ["As", 0.3973, 0.6348, 0.047], ["As", 0.644, 0.389, 0.0564], ["As", 0.8724, 0.1058, 0.044], ["As", 0.6255, 0.8753, 0.0542], ["As", 0.8803, 0.6209, 0.0398], ["In", 0.0305, 0.2121, 0.0074], ["In", 0.2819, 0.0177, 0.9887], ["In", 0.0541, 0.7277, 0.0089], ["In", 0.312, 0.4822, 0.0017], ["In", 0.5231, 0.2605, 0.0138], ["In", 0.6916, 0.0198, 0.0021], ["In", 0.5039, 0.7854, 0.9979], ["In", 0.7114, 0.5239, 0.9983], ["Al", 0.2641, 0.8583, 0.7003], ["O", 0.4822, 0.033, 0.7805], ["O", 0.3858, 0.1659, 0.8438], ["O", 0.2078, 0.5402, 0.6782], ["Al", 0.1587, 0.5901, 0.9495], ["O", 0.8519, 0.577, 0.8299], ["O", 0.0694, 0.4498, 0.5272], ["O", 0.2875, 0.8573, 0.6466], ["O", 0.4945, 0.7455, 0.9088], ["O", 0.0562, 0.3017, 0.8857], ["O", 0.7648, 0.1434, 0.7199], ["O", 0.9136, 0.6585, 0.5293], ["Lu", 0.2059, 0.4136, 0.5683], ["O", 0.0377, 0.1924, 0.7752], ["O", 0.2426, 0.799, 0.5555], ["O", 0.2955, 0.3147, 0.5258], ["O", 0.5143, 0.9912, 0.5203], ["Lu", 0.6614, 0.1589, 0.6649], ["Al", 0.2661, 0.9803, 0.6215], ["O", 0.8113, 0.1242, 0.8175], ["O", 0.4671, 0.174, 0.5728], ["Al", 0.4443, 0.0334, 0.8313], ["Al", 0.4487, 0.1237, 0.6224], ["Al", 0.7934, 0.1397, 0.5744], ["O", 0.6929, 0.8499, 0.6075], ["O", 0.6117, 0.9389, 0.9546], ["O", 0.0291, 0.1601, 0.6638], ["Lu", 0.4823, 0.6056, 0.5777], ["Al", 0.0438, 0.8804, 0.6983], ["O", 0.3291, 0.0848, 0.6506], ["Al", 0.2598, 0.186, 0.8145], ["O", 0.6712, 0.9517, 0.7636], ["Lu", 0.0158, 0.7866, 0.798], ["Al", 0.9876, 0.3832, 0.9229], ["Al", 0.1838, 0.6682, 0.552], ["O", 0.536, 0.5323, 0.9086], ["Al", 0.9018, 0.5165, 0.7844], ["O", 0.6524, 0.1783, 0.982], ["O", 0.5055, 0.4095, 0.6031], ["Lu", 0.5518, 0.5917, 0.7959], ["O", 0.7614, 0.3691, 0.6727], ["O", 0.0475, 0.7281, 0.8605], ["Lu", 0.7651, 0.249, 0.9393], ["O", 0.3875, 0.6408, 0.816], ["Al", 0.7188, 0.184, 0.8531], ["Lu", 0.2208, 0.3979, 0.884], ["Al", 0.568, 0.1154, 0.5405], ["Lu", 0.247, 0.6751, 0.6369], ["O", 0.7496, 0.9729, 0.6651], ["O", 0.5939, 0.2373, 0.5122], ["O", 0.7202, 0.0975, 0.8972], ["O", 0.5154, 0.7964, 0.7613], ["O", 0.8478, 0.4836, 0.5881], ["Al", 0.6384, 0.9743, 0.9036], ["O", 0.6205, 0.6577, 0.9757], ["O", 0.9065, 0.8168, 0.5858], ["O", 0.1316, 0.1032, 0.9745], ["O", 0.5599, 0.0355, 0.6274], ["Lu", 0.6976, 0.413, 0.6153], ["O", 0.4286, 0.449, 0.7809], ["Al", 0.6018, 0.6584, 0.9221], ["O", 0.7197, 0.2333, 0.6071], ["Lu", 0.3458, 0.7966, 0.7866], ["O", 0.6786, 0.4036, 0.9445], ["O", 0.1455, 0.9319, 0.8922], ["Al", 0.6229, 0.9186, 0.6468], ["Lu", 0.4969, 0.3358, 0.8281], ["O", 0.1832, 0.7567, 0.7803], ["O", 0.8895, 0.059, 0.5994], ["O", 0.9913, 0.3534, 0.7087], ["O", 0.9692, 0.0244, 0.7361], ["O", 0.0664, 0.3412, 0.5981], ["O", 0.5999, 0.1933, 0.8269], ["O", 0.5427, 0.0727, 0.71], ["O", 0.5615, 0.5557, 0.7318], ["O", 0.6198, 0.4584, 0.8281], ["O", 0.4242, 0.6468, 0.6392], ["O", 0.0883, 0.9538, 0.8032], ["O", 0.8507, 0.7497, 0.6567], ["Lu", 0.3692, 0.1156, 0.7165], ["Lu", 0.3867, 0.8872, 0.9081], ["O", 0.8975, 0.4776, 0.9032], ["O", 0.2754, 0.755, 0.8901], ["Al", 0.7574, 0.7575, 0.8544], ["O", 0.825, 0.5016, 0.7404], ["O", 0.0928, 0.4848, 0.9223], ["O", 0.3736, 0.4497, 0.8568], ["O", 0.7319, 0.8841, 0.8812], ["O", 0.0099, 0.898, 0.5142], ["Lu", 0.9306, 0.1852, 0.7185], ["O", 0.4872, 0.2329, 0.6566], ["O", 0.1323, 0.7666, 0.6856], ["Lu", 0.9314, 0.6424, 0.6116], ["O", 0.8602, 0.829, 0.8246], ["O", 0.4885, 0.7806, 0.5554], ["Al", 0.2797, 0.4449, 0.7077], ["Al", 0.5305, 0.4017, 0.9321], ["O", 0.6925, 0.0533, 0.5536], ["Al", 0.3848, 0.1879, 0.9021], ["O", 0.497, 0.285, 0.9015], ["Lu", 0.9379, 0.3656, 0.5548], ["O", 0.2845, 0.5765, 0.5729], ["Lu", 0.38, 0.6161, 0.886], ["O", 0.335, 0.8821, 0.4914], ["O", 0.137, 0.0975, 0.4994], ["Al", 0.6568, 0.8106, 0.7741], ["Lu", 0.7599, 0.5688, 0.5332], ["O", 0.4167, 0.4252, 0.692], ["O", 0.2907, 0.5382, 0.9366], ["O", 0.2838, 0.3476, 0.6259], ["O", 0.3262, 0.7276, 0.7191], ["Lu", 0.4896, 0.6929, 0.696], ["O", 0.1527, 0.5871, 0.0027], ["O", 0.4498, 0.3856, 0.9771], ["O", 0.1584, 0.9583, 0.7162], ["Al", 0.0053, 0.0501, 0.6296], ["Lu", 0.1538, 0.6435, 0.7325], ["O", 0.931, 0.2913, 0.9588], ["O", 0.8221, 0.4279, 0.5045], ["O", 0.3276, 0.9813, 0.5725], ["Lu", 0.8575, 0.9866, 0.8547], ["Lu", 0.6413, 0.8812, 0.5478], ["O", 0.9993, 0.6164, 0.7663], ["O", 0.2434, 0.1175, 0.7669], ["O", 0.1832, 0.5316, 0.8404], ["O", 0.8515, 0.2203, 0.5351], ["O", 0.9634, 0.9338, 0.6584], ["Al", 0.1852, 0.9735, 0.8424], ["Lu", 0.631, 0.1356, 0.7651], ["Al", 0.1046, 0.0467, 0.7598], ["O", 0.7885, 0.2976, 0.8728], ["O", 0.48, 0.4961, 0.5229], ["Al", 0.1367, 0.7874, 0.8967], ["O", 0.3691, 0.8697, 0.9734], ["O", 0.3271, 0.9366, 0.834], ["O", 0.6514, 0.6343, 0.487], ["O", 0.6522, 0.5713, 0.5842], ["O", 0.3679, 0.9382, 0.726], ["O", 0.5183, 0.9822, 0.8733], ["O", 0.3526, 0.0615, 0.9267], ["Lu", 0.8684, 0.6706, 0.7131], ["Lu", 0.7455, 0.4871, 0.8736], ["Al", 0.3755, 0.8639, 0.545], ["O", 0.7772, 0.8312, 0.5111], ["Lu", 0.1584, 0.9632, 0.542], ["O", 0.9567, 0.816, 0.734], ["Lu", 0.1131, 0.3531, 0.765], ["O", 0.0993, 0.657, 0.5962], ["Lu", 0.9566, 0.2332, 0.8362], ["Al", 0.9086, 0.8066, 0.533], ["O", 0.7231, 0.6585, 0.8932], ["Lu", 0.4641, 0.3332, 0.5423], ["Al", 0.506, 0.4193, 0.7355], ["O", 0.741, 0.7668, 0.7354], ["Lu", 0.119, 0.3079, 0.6571], ["O", 0.965, 0.0994, 0.8809], ["Lu", 0.016, 0.5585, 0.8604], ["Lu", 0.1217, 0.133, 0.9097], ["O", 0.0964, 0.7196, 0.9423], ["O", 0.224, 0.3126, 0.7124], ["O", 0.1478, 0.6588, 0.4993], ["O", 0.9304, 0.549, 0.6689], ["Lu", 0.8158, 0.9376, 0.724], ["O", 0.1299, 0.0124, 0.6047], ["O", 0.552, 0.8543, 0.6861], ["O", 0.1752, 0.115, 0.8474], ["O", 0.9775, 0.4061, 0.8062], ["Al", 0.8729, 0.4366, 0.6948], ["Al", 0.4206, 0.3569, 0.6424], ["O", 0.2322, 0.3248, 0.8142], ["Al", 0.5171, 0.9372, 0.7333], ["O", 0.2336, 0.4973, 0.7575], ["Al", 0.3058, 0.5008, 0.8083], ["Al", 0.838, 0.8764, 0.6287], ["O", 0.656, 0.7269, 0.8175], ["O", 0.2621, 0.2526, 0.913], ["O", 0.5435, 0.2872, 0.751]]}, "structure_after_r2scan": {"lattice_angstrom": [[12.219, 0.0, 0.0], [0.0, 12.219, 0.0], [0.0, 0.0, 32.431]], "sites_fractional": [["In", 0.9988, 0.0117, 0.4668], ["In", 0.2094, 0.2349, 0.4769], ["In", 0.0042, 0.55, 0.4846], ["In", 0.237, 0.7537, 0.464], ["In", 0.4528, 0.978, 0.461], ["In", 0.7389, 0.2696, 0.4871], ["In", 0.5191, 0.5302, 0.4654], ["In", 0.7334, 0.7474, 0.4555], ["As", 0.1062, 0.382, 0.43], ["As", 0.3597, 0.1406, 0.425], ["As", 0.1167, 0.8821, 0.4188], ["As", 0.3673, 0.625, 0.4217], ["As", 0.6263, 0.374, 0.4258], ["As", 0.8579, 0.1376, 0.43], ["As", 0.609, 0.884, 0.4179], ["As", 0.8824, 0.6247, 0.4221], ["In", 0.9975, 0.2508, 0.3796], ["In", 0.2514, 0.0041, 0.3757], ["In", 0.9997, 0.7498, 0.3743], ["In", 0.2404, 0.4871, 0.3787], ["In", 0.5014, 0.253, 0.3779], ["In", 0.7537, 0.007, 0.3772], ["In", 0.4933, 0.7446, 0.3742], ["In", 0.7495, 0.4955, 0.3776], ["As", 0.125, 0.125, 0.3297], ["As", 0.375, 0.375, 0.3297], ["As", 0.125, 0.625, 0.3297], ["As", 0.375, 0.875, 0.3297], ["As", 0.625, 0.125, 0.3297], ["As", 0.875, 0.375, 0.3297], ["As", 0.625, 0.625, 0.3297], ["As", 0.875, 0.875, 0.3297], ["In", 0.0, 0.0, 0.2826], ["In", 0.25, 0.25, 0.2826], ["In", 0.0, 0.5, 0.2826], ["In", 0.25, 0.75, 0.2826], ["In", 0.5, 0.0, 0.2826], ["In", 0.75, 0.25, 0.2826], ["In", 0.5, 0.5, 0.2826], ["In", 0.75, 0.75, 0.2826], ["As", 0.125, 0.375, 0.2355], ["As", 0.375, 0.125, 0.2355], ["As", 0.125, 0.875, 0.2355], ["As", 0.375, 0.625, 0.2355], ["As", 0.625, 0.375, 0.2355], ["As", 0.875, 0.125, 0.2355], ["As", 0.625, 0.875, 0.2355], ["As", 0.875, 0.625, 0.2355], ["In", 0.0, 0.25, 0.1884], ["In", 0.25, 0.0, 0.1884], ["In", 0.0, 0.75, 0.1884], ["In", 0.25, 0.5, 0.1884], ["In", 0.5, 0.25, 0.1884], ["In", 0.75, 0.0, 0.1884], ["In", 0.5, 0.75, 0.1884], ["In", 0.75, 0.5, 0.1884], ["As", 0.125, 0.125, 0.1413], ["As", 0.375, 0.375, 0.1413], ["As", 0.125, 0.625, 0.1413], ["As", 0.375, 0.875, 0.1413], ["As", 0.625, 0.125, 0.1413], ["As", 0.875, 0.375, 0.1413], ["As", 0.625, 0.625, 0.1413], ["As", 0.875, 0.875, 0.1413], ["In", 0.0053, 0.9907, 0.0935], ["In", 0.2515, 0.2467, 0.0951], ["In", 0.0064, 0.4937, 0.0902], ["In", 0.2558, 0.7455, 0.0921], ["In", 0.4981, 0.9995, 0.0971], ["In", 0.764, 0.2392, 0.0953], ["In", 0.497, 0.5072, 0.0961], ["In", 0.7601, 0.7403, 0.0938], ["As", 0.1413, 0.3667, 0.0433], ["As", 0.3799, 0.1239, 0.0477], ["As", 0.1466, 0.8891, 0.0456], ["As", 0.3993, 0.6396, 0.0448], ["As", 0.6424, 0.3876, 0.0568], ["As", 0.8655, 0.1007, 0.045], ["As", 0.6173, 0.8662, 0.0538], ["As", 0.8752, 0.6181, 0.04], ["In", 0.021, 0.2123, 0.01], ["In", 0.2716, 0.0186, 0.9897], ["In", 0.0467, 0.7283, 0.0109], ["In", 0.3046, 0.4836, 0.0036], ["In", 0.5167, 0.2603, 0.0157], ["In", 0.6804, 0.0175, 0.0046], ["In", 0.5019, 0.7949, 0.9906], ["In", 0.7062, 0.5191, 0.9981], ["Al", 0.2452, 0.8487, 0.7021], ["O", 0.4629, 0.0274, 0.7822], ["O", 0.3686, 0.16, 0.8462], ["O", 0.1941, 0.5313, 0.6799], ["Al", 0.1448, 0.5856, 0.9521], ["O", 0.8351, 0.5652, 0.8313], ["O", 0.0576, 0.4377, 0.5272], ["O", 0.2717, 0.8482, 0.6483], ["O", 0.4799, 0.7424, 0.917], ["O", 0.04, 0.2978, 0.8879], ["O", 0.7474, 0.1344, 0.7213], ["O", 0.9078, 0.6514, 0.5287], ["Lu", 0.1943, 0.4092, 0.5699], ["O", 0.0199, 0.1827, 0.7765], ["O", 0.2347, 0.7957, 0.5495], ["O", 0.2844, 0.3103, 0.5272], ["O", 0.4976, 0.9806, 0.5233], ["Lu", 0.6451, 0.1465, 0.6654], ["Al", 0.2514, 0.9707, 0.6229], ["O", 0.7966, 0.1136, 0.8202], ["O", 0.4519, 0.1663, 0.574], ["Al", 0.4276, 0.0278, 0.8331], ["Al", 0.4323, 0.1156, 0.6236], ["Al", 0.7806, 0.1289, 0.5751], ["O", 0.6791, 0.842, 0.6084], ["O", 0.5945, 0.9348, 0.9572], ["O", 0.0112, 0.1499, 0.6636], ["Lu", 0.4703, 0.5993, 0.579], ["Al", 0.0263, 0.8781, 0.7015], ["O", 0.3125, 0.0771, 0.6518], ["Al", 0.2426, 0.1802, 0.8174], ["O", 0.65, 0.9442, 0.7642], ["Lu", 0.9984, 0.7802, 0.7997], ["Al", 0.9729, 0.38, 0.9254], ["Al", 0.1772, 0.6644, 0.5526], ["O", 0.5204, 0.5283, 0.9107], ["Al", 0.8868, 0.5071, 0.7859], ["O", 0.6437, 0.1743, 0.984], ["O", 0.4926, 0.4037, 0.6044], ["Lu", 0.5346, 0.5853, 0.7981], ["O", 0.7535, 0.3677, 0.6723], ["O", 0.0306, 0.723, 0.8627], ["Lu", 0.7549, 0.2434, 0.9403], ["O", 0.37, 0.6343, 0.8182], ["Al", 0.7023, 0.1743, 0.855], ["Lu", 0.2044, 0.3937, 0.8869], ["Al", 0.5536, 0.106, 0.5429], ["Lu", 0.2358, 0.6652, 0.6394], ["O", 0.7322, 0.9652, 0.6662], ["O", 0.581, 0.227, 0.5136], ["O", 0.703, 0.0899, 0.8998], ["O", 0.4972, 0.7883, 0.763], ["O", 0.8386, 0.479, 0.5898], ["Al", 0.6203, 0.9676, 0.9057], ["O", 0.6184, 0.6531, 0.9769], ["O", 0.8934, 0.8046, 0.5873], ["O", 0.1201, 0.1025, 0.9772], ["O", 0.5432, 0.0257, 0.6279], ["Lu", 0.6866, 0.4047, 0.6152], ["O", 0.4108, 0.4418, 0.7826], ["Al", 0.5896, 0.651, 0.9243], ["O", 0.7078, 0.2233, 0.6078], ["Lu", 0.3278, 0.79, 0.7883], ["O", 0.6662, 0.3975, 0.9443], ["O", 0.1314, 0.9259, 0.8946], ["Al", 0.6067, 0.9089, 0.6474], ["Lu", 0.4816, 0.3283, 0.8289], ["O", 0.1654, 0.7532, 0.7807], ["O", 0.8733, 0.0444, 0.6], ["O", 0.9792, 0.3434, 0.7095], ["O", 0.9539, 0.0153, 0.736], ["O", 0.0544, 0.3381, 0.6001], ["O", 0.5825, 0.1822, 0.8293], ["O", 0.5227, 0.0669, 0.7114], ["O", 0.5453, 0.5489, 0.7342], ["O", 0.6026, 0.4515, 0.8302], ["O", 0.4131, 0.6396, 0.6408], ["O", 0.0681, 0.9487, 0.806], ["O", 0.8319, 0.7398, 0.6581], ["Lu", 0.3462, 0.1025, 0.7187], ["Lu", 0.3654, 0.8834, 0.9088], ["O", 0.8816, 0.4711, 0.905], ["O", 0.2595, 0.7475, 0.8916], ["Al", 0.7384, 0.7531, 0.8566], ["O", 0.813, 0.4932, 0.7412], ["O", 0.077, 0.4812, 0.9255], ["O", 0.3578, 0.443, 0.8589], ["O", 0.7159, 0.8768, 0.8852], ["O", 0.9998, 0.8923, 0.5153], ["Lu", 0.9136, 0.1764, 0.7186], ["O", 0.4757, 0.2254, 0.6565], ["O", 0.1153, 0.7627, 0.6888], ["Lu", 0.923, 0.6341, 0.6141], ["O", 0.842, 0.8226, 0.8271], ["O", 0.4773, 0.773, 0.5556], ["Al", 0.2651, 0.436, 0.7095], ["Al", 0.5176, 0.3966, 0.9334], ["O", 0.6796, 0.0439, 0.5534], ["Al", 0.3694, 0.1849, 0.904], ["O", 0.4825, 0.28, 0.9034], ["Lu", 0.926, 0.3576, 0.5564], ["O", 0.2758, 0.5721, 0.5744], ["Lu", 0.3658, 0.6093, 0.8879], ["O", 0.3333, 0.8804, 0.4892], ["O", 0.1287, 0.0926, 0.4992], ["Al", 0.6378, 0.8037, 0.7761], ["Lu", 0.751, 0.5649, 0.5344], ["O", 0.4023, 0.4156, 0.6938], ["O", 0.2756, 0.5321, 0.9381], ["O", 0.272, 0.3389, 0.6267], ["O", 0.3092, 0.7175, 0.7202], ["Lu", 0.4741, 0.6862, 0.6983], ["O", 0.1445, 0.5868, 0.0053], ["O", 0.4412, 0.3836, 0.9794], ["O", 0.1436, 0.9547, 0.7182], ["Al", 0.9898, 0.0379, 0.6301], ["Lu", 0.1359, 0.6347, 0.734], ["O", 0.919, 0.2876, 0.9615], ["O", 0.8064, 0.4199, 0.5071], ["O", 0.3152, 0.9736, 0.5743], ["Lu", 0.8435, 0.9791, 0.8588], ["Lu", 0.6312, 0.8704, 0.5483], ["O", 0.9836, 0.6097, 0.7701], ["O", 0.2251, 0.1099, 0.7703], ["O", 0.1655, 0.5237, 0.8422], ["O", 0.841, 0.21, 0.5363], ["O", 0.9481, 0.923, 0.6594], ["Al", 0.1669, 0.969, 0.8446], ["Lu", 0.6123, 0.1292, 0.7665], ["Al", 0.0864, 0.041, 0.7621], ["O", 0.774, 0.2888, 0.8734], ["O", 0.4716, 0.4895, 0.5235], ["Al", 0.1211, 0.7813, 0.8984], ["O", 0.3529, 0.87, 0.9745], ["O", 0.3087, 0.9323, 0.8361], ["O", 0.6437, 0.6309, 0.4873], ["O", 0.6403, 0.5631, 0.5843], ["O", 0.3503, 0.9272, 0.7281], ["O", 0.5015, 0.9717, 0.8746], ["O", 0.3389, 0.058, 0.928], ["Lu", 0.8511, 0.6644, 0.7151], ["Lu", 0.7296, 0.4781, 0.8748], ["Al", 0.3716, 0.8656, 0.5434], ["O", 0.7696, 0.8225, 0.5122], ["Lu", 0.1492, 0.9592, 0.5426], ["O", 0.9379, 0.8093, 0.7361], ["Lu", 0.0976, 0.3428, 0.7662], ["O", 0.0918, 0.6544, 0.5966], ["Lu", 0.9393, 0.2269, 0.8383], ["Al", 0.9007, 0.7984, 0.5344], ["O", 0.7076, 0.651, 0.8941], ["Lu", 0.4535, 0.3267, 0.5436], ["Al", 0.4904, 0.4129, 0.7375], ["O", 0.7229, 0.7582, 0.7381], ["Lu", 0.1073, 0.2946, 0.658], ["O", 0.9462, 0.0958, 0.8856], ["Lu", 0.9991, 0.5528, 0.8618], ["Lu", 0.1041, 0.1307, 0.9125], ["O", 0.083, 0.7154, 0.9446], ["O", 0.2103, 0.3027, 0.7139], ["O", 0.1425, 0.6466, 0.4999], ["O", 0.927, 0.5448, 0.6721], ["Lu", 0.7963, 0.93, 0.7255], ["O", 0.1157, 0.0036, 0.6055], ["O", 0.5367, 0.8479, 0.6877], ["O", 0.156, 0.1106, 0.85], ["O", 0.961, 0.395, 0.807], ["Al", 0.8652, 0.4311, 0.6956], ["Al", 0.4084, 0.3493, 0.6437], ["O", 0.2161, 0.3188, 0.8161], ["Al", 0.5002, 0.9303, 0.7348], ["O", 0.2168, 0.4886, 0.7592], ["Al", 0.2875, 0.4912, 0.8103], ["Al", 0.8235, 0.8663, 0.6296], ["O", 0.6356, 0.7234, 0.8203], ["O", 0.2467, 0.2482, 0.9154], ["O", 0.5331, 0.285, 0.7549]]}, "definitions": "The barrier for holes is the channel's valence edge less the insulator's, and that for electrons is the insulator's conduction edge less the channel's. By our own rule, the glass's valence edge passes over one filled level for every 20 anions, which in oxides usually puts it 0.2 to 0.7 eV under the highest, and with nitrogen can put it further. Its conduction edge passes over up to as many empty levels that are spread over fewer than ten atoms.", "run_times": ["r²SCAN and HSE06 on the channel's crystal in our DFT code (8 atoms): 52 s on 16 vCPUs (AMD EPYC).", "melt, quench and vibrations of the glass with PET-MAD, 6 runs (110 atoms): 2,992 to 3,443 s each on 4 vCPUs (AMD EPYC).", "r²SCAN relaxation of the glass in our DFT code, 6 runs (110 atoms): 153 to 963 s each on 16 vCPUs (AMD EPYC, Intel Xeon).", "levels of the glass in our DFT code, once with HSE06 and twice with dielectric-dependent PBE0, 6 runs (110 atoms): 305 to 1,086 s each on 16 vCPUs (AMD EPYC, Intel Xeon).", "melt and quench of the insulator on the channel with PET-MAD, 10 runs (265 atoms): 552 to 3,161 s each on 16 vCPUs (AMD EPYC, Intel Xeon).", "r²SCAN relaxation of the stack in our DFT code, 10 runs (265 atoms): 304 to 1,078 s each on 16 vCPUs (AMD EPYC, Intel Xeon)."]}